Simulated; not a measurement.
{"formula": "Ta7Fe6", "space_group": "R-3m", "property": "surface energy and work function", "of": {"face": "(0 1 -1 2)", "termination": "half a plane of Ta, with Ta at 0.39 Å and Fe at 0.75 Å beneath it as cut"}, "method": {"name": "r²SCAN on a slab", "program": "dft", "known_error": "In our r²SCAN tests on four faces of Fe and Ni, work functions were 0.25 to 1.0 eV too low, and Fe's mean surface energy matched measurement; other magnets' are untested."}, "notes": ["The slab was started in the crystal's magnetic order, and no other was tried at the face.", "The surface stress is rough: in our test on one face of a metal, it went from 0.8 to 1.9 N/m with the mesh and the thickness.", "The moments are sizes, for each element's outermost atoms, however deep those lie. Each is within a sphere whose radius is about 0.4 of its atom's shortest bond, so a change in that bond at the face changes the value by that alone.", "The cut leaves half of one plane on each side, and a face that ends in a whole plane can have very different values.", "The cut breaks 27.5 Ta–Fe (2.58 to 2.99 Å), 25.4 Ta–Ta (2.61 to 3.13 Å) and 8.5 Fe–Fe (2.50 Å) bonds per nm², for the two new faces together.", "The slab is bare and stoichiometric. A learned potential (PET-OMat) chose its cut and starting positions, from which r²SCAN relaxed it. A reconstruction may have been missed, and no other thickness was tried.", "The values leave out spin–orbit coupling.", "The remaining notes are on the crystal's structure and ground state.", "r²SCAN can give a metal moments that are too large, or that the real one lacks, and can choose the wrong order."], "values": {"surface_energy_J_per_m2": 3.04, "work_function_eV": 3.99, "tensile_surface_stress_averaged_over_directions_N_per_m": 3.2, "outer_atoms_move_out_from_slab_middle_A": {"Ta": -0.02}, "moment_within_spheres_of_topmost_atoms_μB": {"Fe": {"least": 2.42, "greatest": 2.95}}, "their_moment_within_spheres_in_the_crystal_μB": {"Fe": 2.29}}, "structure": {"cell": {"a": 4.928, "c": 27.499}, "sites": [["Ta", "3a", 0, 0, 0], ["Ta", "6c", 0, 0, 0.1667], ["Ta", "6c", 0, 0, 0.3491], ["Ta", "6c", 0, 0, 0.4526], ["Fe", "18h", 0.1642, 0.8358, 0.7443]], "relaxed_in": "r²SCAN", "starting_structure": "a calculated one from the Materials Project", "slab": {"atoms": 78, "thickness_A": 12.2, "surface_cell": {"a": 4.93, "b": 19.2, "gamma": 90.0}}}, "ground_state": {"method": "r²SCAN", "program": "dft", "energy_above_hull_meV_per_atom": 0, "magnetic_order": "antiferromagnetic"}, "notes_on_the_results": {"notes": ["Another cut of this face gives 3.04 J/m², as the mean of its two sides."]}, "run_times": {"this_property": ["The learned potential PET-OMat, first guess at the structure, which DFT may not use (13 atoms): 8 s on 4 vCPUs (AMD EPYC).", "The learned potential PET-OMat, screening and relaxations of candidate slabs, 3 runs (at most 96 atoms): from 69 s (1 face) to 2.6 min (13 faces) on 16 vCPUs (Intel Xeon), summing to 5.1 min.", "r²SCAN relaxation in a fixed cell, 5 runs (spin-polarised, cell with vacuum): from 96 s (26 atoms, 64 k-points, 6 steps) to 14 min (78 atoms, 16 k-points, 8 steps) on 16 vCPUs (AMD EPYC), summing to 34 min.", "r²SCAN single point, 10 runs (spin-polarised): from 86 s (13 atoms, 968 k-points) to 12 min (78 atoms, 36 k-points, cell with vacuum) on 16 vCPUs (AMD EPYC), summing to 44 min.", "Together these used 22 vCPU-hours.", "These runs were for 5 cuts of its faces together."]}}